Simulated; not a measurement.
{"formula": "Sr2GaSbO6", "space_group": "Fm-3m", "property": "electric field gradients and quadrupole couplings", "method": {"name": "r²SCAN", "program": "dft", "known_error": "In our tests on 74 crystals, 83 quadrupole couplings of various elements lay typically 10% from the measured ones, and within 25% four times in five, though small ones can be far off."}, "notes": ["The gradients are for atoms at rest. Vzz is the tensor's principal value of largest size. A coupling is the size of eQVzz/h, for the isotope's tabulated quadrupole moment Q (Stone, IAEA, INDC(NDS)-0833, 2021).", "Spin–orbit coupling is left out, which can move the gradients at and beside Sb. In our tests it moved some heavy elements' by next to nothing, and Bi's in Bi₂Se₃ by over half.", "The remaining notes are on the crystal's structure and ground state.", "A real form can lie above another if it is made at high pressure or temperature. DFT can also misrank two forms, as r²SCAN puts rutile above anatase, and hcp Co above bcc.", "The gap in r²SCAN is typically 20 to 30% too narrow, by our tests."], "caution": "The crystal's structure or ground state is in some doubt; see the notes after the results.", "values": {"sites": {"Sr": {"Vzz_1e21_V_per_m2": 0.0}, "Ga": {"Vzz_1e21_V_per_m2": 0.0}, "Sb": {"Vzz_1e21_V_per_m2": 0.0}, "O": {"Vzz_1e21_V_per_m2": 10.5, "asymmetry": 0.0, "Vzz_axis": "along ⟨100⟩ (along its bonds to Ga and Sb)", "isotope": "17O", "quadrupole_coupling_size_MHz": 6.52, "highest_NQR_line_MHz": 1.96}}}, "structure": {"cell": {"a": 7.875}, "sites": [["Sr", "8c", 0.25, 0.25, 0.25], ["Ga", "4a", 0, 0, 0], ["Sb", "4b", 0.5, 0.5, 0.5], ["O", "24e", 0.2501, 0, 0]], "relaxed_in": "r²SCAN", "starting_structure": "a calculated one from the Materials Project"}, "ground_state": {"method": "r²SCAN", "program": "dft", "energy_above_hull_meV_per_atom": 6, "magnetic_order": "none"}, "notes_on_the_results": {"notes": ["Among the atoms of O, Vzz lies along 3 different directions.", "By Löwdin's projections, O's p orbital along the axis of Vzz holds 1.52 electrons, and the two across it 1.78 each on average. These counts move charge from anions to cations, so they compare only between sites with like neighbours, and to about 0.03 electron. In our tests such counts followed large changes of a gradient, but not always those of about 10%.", "The remaining notes are on the crystal's structure and ground state.", "The crystal lies 6 meV per atom above another structure of this formula, one from the Materials Project in space group I4/m."]}, "run_times": {"this_property": ["r²SCAN single point with electric field gradients (10 atoms, 7×7×7 k-mesh): 5 s on 4 vCPUs (AMD EPYC).", "r²SCAN single point (10 atoms, 7×7×7 k-mesh): 5 s on 4 vCPUs (AMD EPYC).", "Together these used 40 vCPU-seconds."]}}